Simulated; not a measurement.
{"material": "amorphous Sb₁₇Ge₁₃Te₅₉Se₁₁", "family": "selector and phase-change alloys", "design": {"base": "Te", "second": "Se", "second_percent": 11, "third": "Ge", "third_percent": 13, "fourth": "Sb", "fourth_percent": 17}, "nominal_atomic_percent": {"Ge": 13.0, "Sb": 17.0, "Se": 11.0, "Te": 59.0}, "method": "One cell of this glass, which learned potentials quenched from the melt and DFT then relaxed. One cell's values scatter about the glass's. The melts were cooled under a load, which was chosen to bring six trial glasses near their measured densities. So fast a quench leaves more disorder than a real glass has, and the composition may really crystallise or unmix. The cells were relaxed in r²SCAN+rVV10 at one k-point, without spin, first by VASP and then more tightly by our DFT code, which moved this cell's atoms by up to 0.71 Å. The density, the neighbours, the spectrum and HSE06's levels are our DFT code's, of the cells as it left them. The moduli, the formation energy and any dielectric constant are VASP's, of the cells as VASP had left them. A cell counts as relaxed if no force is over 0.15 eV/Å. A learned potential proposes how the ions follow a strain or a field, and directions in which it slides are pinned. That can leave one cell's modulus a fifth too high. The moduli are Voigt's averages, an upper bound. Neighbours are counted within 0.4 Å of the sum of their covalent radii but not across four-membered rings, and their means are over the atoms. The mean bond length averages each kind of bond's median. The formation energy is from the elements' crystals and molecules, whose runs had their own cutoff and k-meshes, with no correction. The electrons' responses are plain r²SCAN's. The spectrum is our DFT code's, of independent electrons on a 2×2×2 mesh, with the empty bands raised by HSE06's shift. Tauc's line is fitted where α is 100,000 to 400,000 per cm. The index is at 1550 nm, from that spectrum alone. The index leaves out the defects' absorption, below the Tauc gap or under 0.25 eV in r²SCAN. From that cut up to the foot of the range of Tauc's fit, or to 0.2 eV above the cut if that is higher, ε₂ is capped by a curve of Tauc's form, (1 − cut/E)², which is scaled to meet the spectrum there, so that ε₂ falls to zero with no step. That shape is a choice. The cut, and the share of ε₂ that the cap keeps, are the whole glass's. A nearly gapless cell's index can be a fifth from the others'. In plain r²SCAN this cell's gap is 0.65 eV at Γ, but 0.46 eV on the spectrum's mesh, so a gap at Γ overstates its band gap.", "check_against_measurements": {"summary": "Against measurements on chalcogenide films and glasses, this method's mean error, and its root-mean-square error in a change, were: density 3% low and 4% (32 cases, and 1 with no value); Young's modulus 14% low and 20% (32 cases); index 7% high and 11% (18 cases); dielectric constant κ 4% high and 24% (8 cases, and 2 with no value); Tauc gap 22% low and 29% (27 cases). Over amorphous materials of all sorts, they were 1% high and 2% for 50 bond lengths, and 1% high and 13% for 53 coordination numbers. Between like materials the Tauc gap did no better than predicting no change. There were too few cases to judge dielectric constant κ. No formation energy or thermal conductivity was compared. The check didn't have the cap on the spectrum, or our DFT code's relaxation, spectra and levels, so the errors with those are untested.", "properties": {"density": {"bar": "met", "least_change_taken_as_resolved": "10%"}, "Young's modulus": {"bar": "missed, with an error in a change of 20%, against a bar of 13% and 44% for predicting no change", "least_change_taken_as_resolved": "22%"}, "refractive index": {"bar": "missed, with an error in a change of 11%, against a bar of 3.5% and 22% for predicting no change", "least_change_taken_as_resolved": "13%"}, "mean bond length": {"bar": "missed, with an error in a change of 2.7% among films, against a bar of 2% and 22% for predicting no change", "least_change_taken_as_resolved": "4%"}, "mean coordination number": {"bar": "missed, with an error in a change of 13% (15% among films), against a bar of 10% and 69% for predicting no change", "least_change_taken_as_resolved": "17%"}}, "failed": {"Tauc gap, between like materials": "an error in a change of 29%, against a bar of 9% and 24% for predicting no change"}}, "atoms_in_the_cell": {"Ge": 13, "Sb": 18, "Se": 11, "Te": 60}, "density_g_per_cm3": 5.516, "youngs_modulus_gpa": null, "mean_coordination": 2.647, "mean_bond_length_angstrom": 2.756, "formation_energy_ev_per_atom": 0.005, "refractive_index": 4.46, "tauc_gap_ev": 0.711, "bulk_modulus_gpa": null, "shear_modulus_gpa": null, "hse06_gap_between_levels_at_gamma_ev": 0.917, "failures": ["It gave no response to a field. As VASP had left it, its gap in r²SCAN is under 0.25 eV on the spectrum's finer mesh, which is too narrow for a finite field, and its response is left out."], "structure_from_the_learned_potential": {"cubic_cell_side_angstrom": 15.104, "positions_angstrom": {"Ge": [[0.639, 0.666, 4.108], [14.49, 12.798, 10.173], [6.362, 1.103, 14.394], [12.111, 7.83, 0.288], [2.848, 7.571, 4.218], [4.81, 5.242, 15.095], [6.045, 14.543, 3.095], [2.843, 1.285, 14.449], [12.034, 11.518, 2.172], [6.332, 7.341, 2.951], [9.174, 12.54, 3.961], [15.055, 9.564, 2.961], [12.6, 0.756, 14.313]], "Sb": [[10.203, 5.969, 2.871], [9.273, 6.73, 7.316], [3.879, 9.124, 7.824], [8.088, 3.103, 8.513], [12.659, 8.244, 5.401], [7.456, 13.061, 12.356], [1.839, 4.037, 7.084], [2.924, 13.182, 11.431], [9.608, 1.434, 1.397], [10.472, 1.174, 11.155], [11.504, 4.966, 10.034], [3.514, 9.686, 1.102], [2.084, 14.695, 7.474], [0.7, 4.461, 13.666], [5.421, 9.493, 12.467], [9.368, 9.404, 13.003], [2.522, 12.052, 4.369], [3.754, 5.06, 11.505]], "Se": [[2.375, 2.611, 12.483], [0.606, 13.588, 5.562], [2.469, 6.364, 13.428], [8.76, 5.296, 9.805], [6.804, 12.498, 4.046], [9.683, 11.396, 1.966], [1.285, 4.039, 1.073], [1.196, 11.6, 2.206], [7.263, 14.604, 1.011], [7.619, 8.29, 11.51], [5.924, 4.908, 12.795]], "Te": [[2.717, 1.952, 5.407], [13.525, 6.885, 13.476], [11.885, 5.702, 7.097], [8.336, 3.204, 14.65], [6.595, 1.541, 4.576], [11.133, 2.357, 8.643], [4.496, 5.403, 3.268], [1.468, 12.067, 8.798], [12.961, 6.573, 2.413], [4.483, 13.362, 6.832], [10.186, 14.824, 14.29], [12.855, 11.078, 4.581], [13.679, 1.517, 5.716], [4.669, 9.58, 3.718], [3.739, 7.999, 10.457], [4.401, 6.725, 6.514], [10.047, 12.126, 11.496], [12.973, 13.771, 8.251], [3.854, 14.037, 14.054], [13.472, 10.725, 11.374], [12.901, 9.71, 7.921], [13.07, 10.265, 0.163], [11.61, 7.791, 11.399], [14.285, 13.881, 14.67], [5.623, 11.661, 10.625], [7.68, 11.686, 7.796], [7.038, 4.576, 1.676], [3.477, 14.338, 2.785], [14.154, 3.534, 3.859], [10.344, 13.88, 9.235], [14.589, 7.333, 8.979], [13.411, 2.111, 12.198], [5.719, 7.948, 0.337], [0.998, 9.276, 5.514], [7.959, 4.594, 5.6], [8.499, 0.333, 6.094], [7.213, 11.118, 14.378], [0.596, 1.564, 0.664], [11.113, 3.682, 12.707], [6.102, 14.823, 8.754], [9.846, 8.194, 4.664], [1.556, 7.728, 1.519], [10.469, 14.811, 4.161], [5.15, 3.884, 8.476], [9.524, 7.548, 0.087], [12.335, 2.502, 1.128], [4.594, 2.373, 0.888], [9.933, 11.365, 6.187], [13.028, 13.917, 2.185], [14.832, 4.883, 10.405], [14.63, 2.884, 8.222], [10.341, 3.666, 4.537], [2.18, 10.986, 13.009], [0.799, 9.245, 11.026], [4.229, 1.521, 9.651], [0.346, 5.591, 5.247], [10.428, 9.118, 9.014], [0.317, 14.661, 11.762], [6.579, 9.181, 7.089], [7.66, 1.527, 10.974]]}}, "structure_relaxed_by_dft": {"cubic_cell_side_angstrom": 15.198, "positions_angstrom": {"Ge": [[0.921, 0.688, 4.052], [14.364, 12.989, 10.224], [6.433, 1.237, 14.314], [12.195, 7.861, 0.342], [2.98, 8.328, 4.504], [4.814, 5.188, 0.04], [6.209, 14.751, 2.955], [2.84, 1.213, 14.394], [12.214, 11.633, 2.164], [6.629, 7.069, 2.894], [9.3, 12.727, 3.952], [0.026, 9.755, 3.129], [12.677, 0.677, 14.291]], "Sb": [[10.271, 5.985, 3.054], [9.343, 6.776, 7.54], [3.872, 9.186, 7.999], [8.065, 3.082, 8.603], [12.672, 8.422, 5.411], [7.371, 13.184, 12.461], [1.763, 4.025, 7.079], [2.948, 13.276, 11.275], [9.66, 1.368, 1.21], [10.463, 1.132, 11.251], [11.554, 4.841, 10.208], [3.606, 9.496, 1.055], [2.067, 14.787, 7.542], [0.73, 4.456, 13.857], [5.555, 9.532, 12.595], [9.49, 9.452, 13.084], [2.793, 12.281, 4.261], [3.747, 5.114, 11.673]], "Se": [[2.399, 2.644, 12.494], [0.784, 13.756, 5.457], [2.401, 6.426, 13.622], [8.794, 5.331, 9.861], [6.926, 12.704, 3.951], [9.853, 11.537, 1.969], [1.355, 3.913, 1.113], [1.322, 11.657, 2.198], [7.272, 14.713, 0.796], [7.69, 8.31, 11.653], [5.911, 4.864, 12.954]], "Te": [[2.884, 1.941, 5.546], [13.419, 6.612, 13.682], [12.184, 5.875, 7.273], [8.402, 3.203, 14.629], [6.883, 1.662, 4.384], [11.068, 2.331, 8.695], [4.78, 5.256, 3.487], [1.154, 12.155, 8.78], [12.983, 6.654, 2.531], [4.428, 13.333, 6.988], [10.291, 14.769, 14.3], [13.045, 11.221, 4.595], [13.963, 1.378, 5.596], [4.912, 9.872, 3.551], [3.858, 8.003, 10.535], [4.142, 6.81, 6.313], [9.86, 12.163, 11.432], [12.745, 13.807, 8.34], [3.917, 14.077, 13.925], [13.418, 10.935, 11.541], [12.811, 9.778, 8.0], [13.308, 10.238, 0.263], [11.602, 7.764, 11.546], [14.405, 13.931, 14.704], [5.605, 11.726, 10.704], [7.643, 11.573, 7.728], [6.999, 4.479, 1.736], [3.639, 14.441, 2.559], [13.868, 3.615, 3.961], [10.123, 14.058, 9.246], [14.198, 7.32, 8.944], [13.518, 1.966, 12.144], [5.859, 7.893, 0.323], [1.153, 9.723, 5.677], [8.042, 4.699, 5.743], [8.566, 0.362, 6.102], [7.223, 11.19, 14.452], [0.591, 1.486, 0.546], [11.231, 3.625, 12.769], [6.138, 14.959, 8.674], [9.901, 8.285, 4.701], [1.979, 7.467, 2.234], [10.622, 14.956, 4.265], [5.122, 3.924, 8.833], [9.588, 7.782, 0.225], [12.396, 2.467, 0.956], [4.569, 2.312, 0.788], [9.922, 11.444, 6.18], [13.228, 14.014, 2.131], [14.827, 4.806, 10.372], [14.758, 2.756, 8.277], [10.73, 4.027, 5.079], [2.06, 11.226, 13.008], [0.591, 9.5, 11.389], [4.205, 1.429, 9.725], [0.294, 5.537, 5.181], [10.38, 9.165, 9.213], [0.282, 14.791, 11.764], [6.469, 9.138, 6.866], [7.655, 1.533, 11.055]]}}, "structure_as_vasp_had_left_it": {"cubic_cell_side_angstrom": 15.167, "positions_angstrom": {"Ge": [[0.83, 0.546, 4.025], [14.356, 12.961, 10.221], [6.371, 1.245, 14.344], [12.172, 7.801, 0.319], [3.055, 7.88, 4.232], [4.707, 5.213, 15.156], [6.157, 14.671, 3.007], [2.802, 1.233, 14.425], [12.202, 11.557, 2.184], [6.633, 7.217, 2.769], [9.291, 12.663, 3.955], [0.051, 9.639, 2.945], [12.59, 0.679, 14.316]], "Sb": [[10.242, 5.983, 3.069], [9.357, 6.832, 7.506], [3.89, 9.202, 8.015], [8.026, 3.117, 8.553], [12.767, 8.379, 5.397], [7.409, 13.203, 12.47], [1.802, 3.978, 7.01], [2.963, 13.293, 11.275], [9.589, 1.349, 1.35], [10.387, 1.132, 11.235], [11.483, 4.839, 10.189], [3.66, 9.788, 1.043], [2.066, 14.763, 7.524], [0.69, 4.421, 13.812], [5.549, 9.572, 12.568], [9.467, 9.458, 13.06], [2.718, 12.09, 4.383], [3.723, 5.09, 11.588]], "Se": [[2.394, 2.625, 12.49], [0.703, 13.652, 5.527], [2.348, 6.412, 13.469], [8.78, 5.344, 9.856], [6.916, 12.632, 3.994], [9.838, 11.462, 1.976], [1.321, 3.987, 1.131], [1.345, 11.628, 2.196], [7.211, 14.671, 0.84], [7.674, 8.354, 11.585], [5.873, 4.849, 12.913]], "Te": [[2.831, 1.858, 5.437], [13.391, 6.566, 13.612], [12.208, 5.843, 7.304], [8.362, 3.249, 14.73], [6.878, 1.649, 4.364], [11.057, 2.319, 8.703], [4.59, 5.558, 3.412], [1.205, 12.117, 8.808], [12.97, 6.599, 2.506], [4.418, 13.272, 6.98], [10.203, 14.738, 14.382], [13.089, 11.159, 4.595], [13.905, 1.341, 5.611], [4.863, 9.801, 3.632], [3.818, 8.033, 10.573], [4.209, 6.814, 6.505], [9.887, 12.148, 11.46], [12.746, 13.774, 8.319], [3.918, 14.087, 13.95], [13.402, 10.921, 11.552], [12.965, 9.744, 7.98], [13.311, 10.18, 0.269], [11.584, 7.767, 11.485], [14.372, 13.933, 14.671], [5.62, 11.783, 10.683], [7.706, 11.565, 7.759], [6.883, 4.566, 1.686], [3.608, 14.263, 2.635], [13.822, 3.581, 3.978], [10.122, 14.018, 9.225], [14.263, 7.247, 8.97], [13.41, 1.977, 12.165], [5.761, 7.937, 0.238], [1.187, 9.38, 5.496], [8.018, 4.746, 5.74], [8.592, 0.386, 6.085], [7.255, 11.185, 14.455], [0.538, 1.559, 0.586], [11.113, 3.637, 12.78], [6.156, 14.954, 8.607], [9.951, 8.296, 4.736], [1.787, 7.751, 1.621], [10.646, 14.884, 4.221], [5.113, 3.934, 8.612], [9.562, 7.713, 0.2], [12.317, 2.449, 1.035], [4.516, 2.336, 0.862], [9.984, 11.445, 6.196], [13.261, 13.93, 2.176], [14.878, 4.748, 10.387], [14.789, 2.716, 8.291], [10.721, 4.019, 5.078], [2.069, 11.241, 13.027], [0.617, 9.486, 11.412], [4.191, 1.458, 9.607], [0.319, 5.517, 5.142], [10.474, 9.221, 9.14], [0.255, 14.8, 11.763], [6.534, 9.073, 6.979], [7.574, 1.533, 11.007]]}}, "electronic_dielectric_constant": null, "notes_on_the_results": {"why_null": "Values of youngs_modulus_gpa, bulk_modulus_gpa and shear_modulus_gpa that aren't known to be sound are left out."}, "run_times": ["melt and quench on a learned NEP in LAMMPS, and an anneal on PET-MAD-S 1.6, 6 runs (98 to 102 atoms): 694 to 1,109 s each on 4 vCPUs (AMD EPYC, Intel Xeon).", "r²SCAN+rVV10 relaxation in our DFT code, 6 runs (98 to 102 atoms): 370 to 996 s each on 8 vCPUs (Intel Xeon).", "r²SCAN optical spectrum and HSE06 levels in our DFT code, 6 runs (98 to 102 atoms): 147 to 240 s each on 16 vCPUs (AMD EPYC, Intel Xeon)."]}